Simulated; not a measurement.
{"formula": "Hf2C", "space_group": "Fd-3m", "property": "electric field gradients and quadrupole couplings", "method": {"name": "r²SCAN", "program": "dft", "known_error": "In our tests on 74 crystals, 83 quadrupole couplings of various elements lay typically 10% from the measured ones, and within 25% four times in five, though small ones can be far off."}, "notes": ["The gradients are for atoms at rest. Vzz is the tensor's principal value of largest size. A coupling is the size of eQVzz/h, for the isotope's tabulated quadrupole moment Q (Stone, IAEA, INDC(NDS)-0833, 2021).", "Spin–orbit coupling is left out, which can move the gradients at and beside Hf. In our tests it moved some heavy elements' by next to nothing, and Bi's in Bi₂Se₃ by over half."], "caution": "Some of these results are doubtful; see the notes after them.", "structure": {"origin_choice": 2, "cell": {"a": 9.244}, "sites": [["Hf", "32e", 0.2445, 0.2445, 0.2445], ["C", "16c", 0, 0, 0]], "relaxed_in": "r²SCAN", "starting_structure": "a calculated one from the Alexandria database"}, "values": {"sites": {"Hf": {"Vzz_1e21_V_per_m2": -4.7, "asymmetry": 0.0, "Vzz_axis": "along ⟨111⟩", "isotope": "177Hf", "quadrupole_coupling_size_MHz": 383, "highest_NQR_line_MHz": 82.1}, "C": {"Vzz_1e21_V_per_m2": -0.58, "asymmetry": 0.0}}}, "ground_state": {"method": "r²SCAN", "program": "dft", "energy_above_hull_meV_per_atom": 8, "magnetic_order": "none"}, "notes_on_the_results": {"notes": ["Among the atoms of Hf, Vzz lies along 4 different directions.", "At C, a coarser mesh of k-points may change the gradient by up to a quarter, or by 0.04 × 10²¹ V/m² where it is small."]}, "run_times": {"this_property": ["r²SCAN single point with electric field gradients, 2 runs (12 atoms): 13 s (432 k-points) and 24 s (1,024 k-points) on 4 vCPUs (AMD EPYC)."]}}